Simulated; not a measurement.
{"formula": "AgAlS2", "space_group": "P3m1", "property": "Raman spectrum", "method": {"name": "harmonic modes at Γ, from force constants, Born charges and Raman tensors by perturbation theory in r²SCAN, with Placzek's formula for a powder's areas at 532 nm and 300 K, off resonance", "program": "The DFT code, with our own scripts for the modes, their symmetries and their areas", "known_error": "In our tests on 40 insulators, half of 110 measured Raman lines were met within 1.4%, and nine in ten within 7%; the line of largest area was the one that is measured strongest in 8 of 10 crystals (whose spectra we took from memory), and no efficiency was set against a measured one."}, "notes": ["Strongest means of largest area. Widths aren't calculated, and a narrow line may stand taller.", "Only a few kinds of bond are examined in naming a mode's motion, so it may also stretch others.", "Wavevectors q are in the reciprocal axes of the conventional cell.", "The remaining notes are on the crystal's structure and ground state.", "The measured crystal that matches it was made under high pressure, and may be only metastable at normal pressure.", "A real form can lie above another if it is made at high pressure or temperature. DFT can also misrank two forms, as r²SCAN puts rutile above anatase, and hcp Co above bcc.", "r²SCAN puts Cu's and Ag's filled d levels too high, so such a compound's gap is typically 0.6 to 1.1 eV too narrow, and can close."], "caution": "Some of these results are doubtful; see the notes after them.", "structure": {"cell": {"a": 3.517, "c": 6.852}, "sites": [["Ag", "1a", 0, 0, 0], ["Al", "1b", "1/3", "2/3", 0.4652], ["S", "1a", 0, 0, 0.6462], ["S", "1c", "2/3", "1/3", 0.2614]], "relaxed_in": "r²SCAN", "starting_structure": "a measured one from the Crystallography Open Database"}, "values": {"lines_allowed_by_symmetry": 6, "strongest_line_cm-1": 177, "strongest_line_percent_of_area": 53, "strongest_line_efficiency_1e-9_per_cm_per_sr": 400, "total_efficiency_1e-9_per_cm_per_sr": 750, "lines": [{"frequency_cm-1": 34, "symmetry": "E", "area_percent_of_strongest": null, "kinetic_energy_and_motion": "Ag 46%, S 41%"}, {"frequency_cm-1": 177, "symmetry": "E", "area_percent_of_strongest": 100, "kinetic_energy_and_motion": "S 90%"}, {"frequency_cm-1": 199, "symmetry": "A1", "area_percent_of_strongest": 24, "kinetic_energy_and_motion": "Ag 45%, S 41%; stretches Ag–S"}, {"frequency_cm-1": 318, "symmetry": "E", "area_percent_of_strongest": 6, "kinetic_energy_and_motion": "Al 63%, S 37%; stretches Al–S"}, {"frequency_cm-1": 350, "symmetry": "A1", "area_percent_of_strongest": 58, "kinetic_energy_and_motion": "S 85%; stretches Ag–S and Al–S"}, {"frequency_cm-1": 445, "symmetry": "A1", "area_percent_of_strongest": 2, "kinetic_energy_and_motion": "Al 59%, S 41%; stretches Al–S"}], "optical_modes_by_where_symmetry_allows_them": {"Raman and infrared": "3A1 + 3E"}, "mean_electronic_permittivity": 6.81}, "ground_state": {"method": "r²SCAN", "program": "dft", "energy_above_hull_meV_per_atom": 74, "magnetic_order": "none"}, "notes_on_the_results": {"notes": ["Its lines under 50 cm⁻¹ aren't counted among the strongest, in the shares or in the efficiencies. They lie close to the laser's own line, and their areas go nearly as the inverse square of an unsure frequency. As calculated, and in percent of the strongest line above 50 cm⁻¹, the area is 407 at 34 cm⁻¹.", "For the three strongest lines above 50 cm⁻¹, the sites with at least 15% of the kinetic energy are: S2 (60%) and S1 (30%) in the E line at 177 cm⁻¹; S2 (52%) and S1 (33%) in the A1 line at 350 cm⁻¹; Ag (45%) and S2 (31%) in the A1 line at 199 cm⁻¹. An element's sites are numbered in the structure's order.", "With a least direct gap of only 2.40 eV in r²SCAN, the Raman strengths are rough, and in our test a gap of 1.2 eV gave ZnO the wrong strongest line. They grow fast as a gap narrows, so any error in the gap shows in them, and a laser of 2.33 eV that is near the real gap, or above it, gives other strengths, by resonance.", "Polar modes are given at their transverse frequencies, with only the Raman area that is scattered within about 15 cm⁻¹ of those. Their longitudinal and oblique waves scatter at other frequencies, up to 482 cm⁻¹, and are left out of the lines, the total and the shares.", "Its harmonic spectrum, by frozen waves, leaves it unsettled whether any mode is imaginary. The lowest came out at 7i cm⁻¹ at q = (2/5, 1/5, 2/5).", "The remaining notes are on the crystal's structure and ground state.", "The crystal lies 74 meV per atom above another structure of this formula, a measured one (COD 1509153) in space group I-42d."]}, "run_times": {"this_property": ["r²SCAN DFPT Γ-point phonons, permittivity and Born charges with their ground state (4 atoms, 243 k-points, further k-points of its own for the field's response): 32 s on 4 vCPUs (AMD EPYC).", "r²SCAN DFPT Γ-point phonons with their ground state (4 atoms, 972 k-points): 10 s on 16 vCPUs (AMD EPYC).", "r²SCAN DFPT Raman tensors and χ⁽²⁾ with their ground state (4 atoms, 196 k-points, 726-point k-mesh for the density and further k-points of its own for the field's response): 43 s on 16 vCPUs (AMD EPYC).", "Together these used 16 vCPU-minutes."]}}